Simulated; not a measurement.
{"formula": "BaLaIn2Sn2", "space_group": "P-3m1", "property": "Mössbauer parameters", "of": {"nucleus": "119Sn"}, "method": {"name": "r²SCAN", "program": "dft", "known_error": "In our tests its isomer shifts missed 27 measured ones by 0.12 mm/s on average, and its splittings were typically a quarter off, and too large for tin(II)."}, "notes": ["The parameters are for atoms at rest. Velocities are for the γ ray of 23.87 keV. The splitting has the sign of eQVzz, for the excited level's tabulated quadrupole moment Q of −132 mb (Stone, IAEA, INDC(NDS)-0833, 2021).", "The isomer shift is against CaSnO₃ or SnO₂, from the density at the nucleus by a straight line that is fitted to the measured shifts of 27 sites. How well it ranks similar crystals hasn't been tested.", "Spin–orbit coupling is left out, which can move the gradients at and beside In and Sn. In our tests it moved some heavy elements' by next to nothing, and Bi's in Bi₂Se₃ by over half."], "structure": {"cell": {"a": 4.731, "c": 10.246}, "sites": [["Ba", "1a", 0, 0, 0], ["La", "1b", 0, 0, 0.5], ["In", "2d", "1/3", "2/3", 0.22], ["Sn", "2d", "1/3", "2/3", 0.6841]], "relaxed_in": "r²SCAN", "starting_structure": "a calculated one from the Alexandria database"}, "values": {"sites": {"Sn": {"isomer_shift_mm_per_s": 1.98, "quadrupole_splitting_mm_per_s": -0.24, "Vzz_1e21_V_per_m2": 2.87, "asymmetry": 0, "Vzz_axis": "along c"}}}, "ground_state": {"method": "r²SCAN", "program": "dft", "energy_above_hull_meV_per_atom": 33, "magnetic_order": "none"}, "notes_on_the_results": {"notes": ["By Löwdin's projections, Sn's valence shell holds 1.31 s and 2.86 p electrons, of which the p orbital along the axis of Vzz holds 0.97 electrons, and the two across it 0.95 each on average. These counts move charge from anions to cations, so they compare only between sites with like neighbours, and to about 0.03 electron. In our tests an imbalance of under 0.2 electron followed the gradient poorly. In a few test crystals an s electron was worth about +3.6 mm/s of shift, and a p electron −0.4."]}, "run_times": {"this_property": ["r²SCAN single point with electric field gradients (6 atoms, 2,312 k-points): 11 s on 16 vCPUs (AMD EPYC).", "r²SCAN single point with electric field gradients (6 atoms, 1,125 k-points): 26 s on 4 vCPUs (AMD EPYC).", "r²SCAN single point (6 atoms, 540 k-points): 21 s on 4 vCPUs (AMD EPYC).", "Together these used 6.1 vCPU-minutes."]}}